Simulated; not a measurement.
{"formula": "La2NICl2", "space_group": "C2/m", "property": "electric field gradients and quadrupole couplings", "method": {"name": "r²SCAN+rVV10", "program": "dft", "known_error": "In our tests on 74 crystals, 83 quadrupole couplings of various elements lay typically 10% from the measured ones, and within 25% four times in five, though small ones can be far off."}, "notes": ["The gradients are for atoms at rest. Vzz is the tensor's principal value of largest size. A coupling is the size of eQVzz/h, for the isotope's tabulated quadrupole moment Q (Stone, IAEA, INDC(NDS)-0833, 2021). A site's number counts its element's sites in the structure's order.", "Spin–orbit coupling is left out, which can move the gradients at and beside I. In our tests it moved some heavy elements' by next to nothing, and Bi's in Bi₂Se₃ by over half.", "The remaining notes are on the crystal's structure and ground state.", "The gap of a halide in r²SCAN+rVV10 is typically 25 to 35% too narrow, by our tests."], "structure": {"cell": {"a": 16.007, "b": 4.159, "c": 11.221, "beta": 116.54}, "sites": [["La", "4i", 0.0941, 0, 0.4531], ["La", "4i", 0.3695, 0, 0.2206], ["N", "4i", 0.0717, 0, 0.6484], ["I", "4i", 0.1413, 0, 0.0205], ["Cl", "4i", 0.2728, 0, 0.3903], ["Cl", "4i", 0.4392, 0, 0.7402]], "relaxed_in": "r²SCAN+rVV10", "starting_structure": "a calculated one from the Open Quantum Materials Database"}, "values": {"sites": {"La1": {"Vzz_1e21_V_per_m2": 13.5, "asymmetry": 0.44, "isotope": "139La", "quadrupole_coupling_size_MHz": 67.5, "highest_NQR_line_MHz": 14.2}, "La2": {"Vzz_1e21_V_per_m2": -10.3, "asymmetry": 0.46, "isotope": "139La", "quadrupole_coupling_size_MHz": 51.4, "highest_NQR_line_MHz": 10.8}, "N": {"Vzz_1e21_V_per_m2": 1.65, "asymmetry": 0.19, "isotope": "14N", "quadrupole_coupling_size_MHz": 0.814, "highest_NQR_line_MHz": 0.65}, "I": {"Vzz_1e21_V_per_m2": 4.96, "asymmetry": 0.17, "isotope": "127I", "quadrupole_coupling_size_MHz": 82.5, "highest_NQR_line_MHz": 24.6}, "Cl1": {"Vzz_1e21_V_per_m2": 3.05, "asymmetry": 0.14, "Vzz_axis": "along a", "isotope": "35Cl", "quadrupole_coupling_size_MHz": 6.02, "highest_NQR_line_MHz": 3.02}, "Cl2": {"Vzz_1e21_V_per_m2": 1.7, "asymmetry": 0.46, "Vzz_axis": "at 49° to its shortest bond (to La)", "isotope": "35Cl", "quadrupole_coupling_size_MHz": 3.35, "highest_NQR_line_MHz": 1.73}}}, "ground_state": {"method": "r²SCAN+rVV10", "program": "dft", "energy_above_hull_meV_per_atom": 55, "magnetic_order": "none"}, "notes_on_the_results": {"notes": ["By Löwdin's projections, Cl1's p orbital along the axis of Vzz holds 1.78 electrons, and the two across it 1.82 each on average; Cl2's p orbital along the axis of Vzz holds 1.79 electrons, and the two across it 1.80 each on average. These counts move charge from anions to cations, so they compare only between sites with like neighbours, and to about 0.03 electron. In our tests an imbalance of under 0.2 electron followed the gradient poorly."]}, "run_times": {"this_property": ["r²SCAN+rVV10 single point with electric field gradients (12 atoms, 120 k-points): 8 s on 16 vCPUs (Intel Xeon).", "r²SCAN+rVV10 single point (12 atoms, 120 k-points): 13 s on 16 vCPUs (Intel Xeon).", "Together these used 5.6 vCPU-minutes."]}}